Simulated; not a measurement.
{"formula": "UCuP2", "space_group": "I4/mmm", "property": "orbital make-up of the electronic states", "method": {"name": "r²SCAN, with Löwdin's projections of the states", "program": "our DFT code", "known_error": "In our tests on 61 crystals, our DFT code and VASP agreed within 0.05 eV on a centre and 1 point on a share nine times in ten, but another choice of orbitals often changes a share by 10 to 60% of itself, and typically moves a centre by 0.1 eV, or by 0.3 for an early metal's d and 0.7 for a metal's p."}, "notes": ["Our DFT code projects the states on free atoms' orbitals, made orthogonal by Löwdin's method, and our own script averages over energy, so counts and shares are approximate.", "A shell's centre is the mean energy of the middle 80% of its filled states, over all its element's atoms, and its marks are the means around their 10% and 90% points. Its count includes its share of the bonds, so a formally empty shell has one too.", "Energies are from the Fermi level, and states are counted down to −12 eV, or −17 for U 6d and P 3p. A shell may have gaps between its marks, so its centre is a mean and needn't be a level. Weight in a distant band can pull a mark far out, and the centre too.", "In reality the 5f states of U are much changed by spin–orbit coupling and by correlation, which are left out, so their figures are only a rough guide.", "Densities of states are of both spins, and are converged to about 5%, except beside narrow peaks and in dips. Those at the Fermi level are averaged over about 0.1 eV, so beside a steep edge they take in its tail.", "The rest of the states lies in shells that aren't named, such as most elements' outer s, or in no orbital, as between the atoms. Most metals' empty p shells aren't projected on, so their neighbours' counts and shares take in part of that weight.", "The d shell of U is wide enough to take in part of the neighbours' states, so its weight in the filled states and at the Fermi level can be too high.", "The remaining notes are on the crystal's structure and ground state.", "A partly filled 5f shell has several states in r²SCAN, and a calculation can end in one that is up to 0.1 eV per atom above the lowest, with another gap and another ranking of the magnetic orders. In our tests, r²SCAN's volumes for metals with moments on uranium ran from 4% too small to 7% too large.", "DFT can miss strong correlation in the 5f bands of uranium, so the real states at the Fermi level may be quite different.", "r²SCAN can give a metal moments that are too large, or that the real one lacks, and can choose the wrong order."], "caution": "The crystal's structure or ground state is in some doubt; see the notes after the results.", "structure": {"cell": {"a": 3.776, "c": 19.109}, "sites": [["U", "4e", 0, 0, 0.1104], ["Cu", "4d", 0, 0.5, 0.25], ["P", "4c", 0, 0.5, 0], ["P", "4e", 0, 0, 0.3265]], "relaxed_in": "r²SCAN", "starting_structure": "a calculated one from the Materials Project"}, "values": {"filled_shells": {"U 6d": {"electrons_per_atom": 2.7, "centre_eV": null, "lower_mark_eV": null, "upper_mark_eV": -1.4}, "U 5f": {"electrons_per_atom": 3.1, "centre_eV": -0.91, "lower_mark_eV": -3.1, "upper_mark_eV": -0.2}, "Cu 3d": {"electrons_per_atom": 9.7, "centre_eV": -3.85, "lower_mark_eV": -5.3, "upper_mark_eV": -2.3}, "P 3p": {"electrons_per_atom": 3.5, "centre_eV": -3.92, "lower_mark_eV": -6.7, "upper_mark_eV": -1.5}}, "states_at_the_fermi_level_per_eV_per_atom": 0.65, "mean_states_per_eV_per_atom_in_ranges_from_the_fermi_level": {"−1.5 to 0 eV": 0.6, "−0.3 to 0 eV": 0.49, "0 to 0.3 eV": 0.66, "0 to 1.5 eV": 0.99}, "shares_at_the_fermi_level_percent": {"U 5f": 70, "P 3p": 14, "U 6d": 10, "Cu 3d": 2, "the rest": 5}, "states_at_the_fermi_level_per_eV_per_atom_of_its_element": {"U 6d": 0.25, "U 5f": 1.81, "Cu 3d": 0.044, "P 3p": 0.18}}, "ground_state": {"method": "r²SCAN", "program": "our DFT code", "energy_above_hull_meV_per_atom": 17, "magnetic_order": "ferromagnetic"}, "notes_on_the_results": {"notes": ["Part of U 6d lies far down, among the s bands, which pull its lower mark down to −11.4 eV, and can pull its centre too, which comes out at −4.64 eV, so neither is given as a value.", "Within 1.5 eV of the Fermi level the density of states, per eV and atom and averaged over about 0.1 eV, is highest (1.68) at +1.15 eV. Within 1.5 eV of the Fermi level it is lowest (0.30) at −1.05 eV.", "The remaining notes are on the crystal's structure and ground state.", "Another structure of this formula, one built by analogy in space group P4/nmm, lies 5 meV per atom below the crystal.", "The ground state's moments on uranium are the spins alone, without the orbital moments that spin–orbit coupling brings. The real moments on uranium, and their order, may be quite different, and in many such metals they vanish."]}, "run_times": {"this_property": ["Our DFT code, r²SCAN single point with density of states (8 atoms, 10×10×10 k-mesh, 18×18×18 k-mesh for the density of states, spin-polarised): 79 s on 16 vCPUs (AMD EPYC)."]}}